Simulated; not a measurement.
{"formula": "Ba7Au3", "space_group": "P6_3mc", "property": "electric field gradients and quadrupole couplings", "method": {"name": "r²SCAN", "program": "dft", "known_error": "In our tests on 74 crystals, 83 quadrupole couplings of various elements lay typically 10% from the measured ones, and within 25% four times in five, though small ones can be far off."}, "notes": ["The gradients are for atoms at rest. Vzz is the tensor's principal value of largest size. A coupling is the size of eQVzz/h, for the isotope's tabulated quadrupole moment Q (Stone, IAEA, INDC(NDS)-0833, 2021). A site's number counts its element's sites in the structure's order. The gradients are calculated with harder PAW data than usual, which can change the gradients at elements other than Au by about a tenth.", "Spin–orbit coupling is left out, which can move the gradients at and beside Au. In our tests it moved some heavy elements' by next to nothing, and Bi's in Bi₂Se₃ by over half."], "caution": "Some of these results are doubtful; see the notes after them.", "values": {"sites": {"Ba1": {"Vzz_1e21_V_per_m2": -2.58, "asymmetry": 0.0, "isotope": "137Ba", "quadrupole_coupling_size_MHz": 14.7, "highest_NQR_line_MHz": 7.36}, "Ba2": {"Vzz_1e21_V_per_m2": 6.81, "asymmetry": 0.4, "isotope": "137Ba", "quadrupole_coupling_size_MHz": 38.9, "highest_NQR_line_MHz": 20.0}, "Ba3": {"Vzz_1e21_V_per_m2": 6.35, "asymmetry": 0.72, "isotope": "137Ba", "quadrupole_coupling_size_MHz": 36.2, "highest_NQR_line_MHz": 19.6}}}, "structure": {"cell": {"a": 11.622, "c": 7.676}, "sites": [["Ba", "2b", "1/3", "2/3", 0], ["Ba", "6c", 0.1233, 0.8767, 0.2033], ["Ba", "6c", 0.4579, 0.5421, 0.547], ["Au", "6c", 0.1888, 0.8112, 0.8031]], "relaxed_in": "r²SCAN", "starting_structure": "a calculated one from the Alexandria database"}, "ground_state": {"method": "r²SCAN", "program": "dft", "energy_above_hull_meV_per_atom": 14, "magnetic_order": "none"}, "notes_on_the_results": {"notes": ["By Löwdin's projections, Au's d orbitals hold 9.70 electrons, and dxy + dx²−y² − (dxz + dyz)/2 − dz² is +0.01, with z along the axis of Vzz. These counts move charge from anions to cations, so they compare only between sites with like neighbours, and to about 0.03 electron. A positive imbalance makes Vzz more positive, but uneven p orbitals, which aren't counted, often outweigh it.", "At Ba1, Ba2 and Ba3, a coarser mesh of k-points may change the gradient by up to a quarter, or by 0.04 × 10²¹ V/m² where it is small.", "Where the asymmetry is near 1, Vzz's sign and axis say little.", "The remaining notes are on the crystal's structure and ground state.", "No moments are counted, by the atomic spheres and the net moment, but the run that gives the ground state's energy is spin-polarised, which the real crystal may not be. Its spin density's absolute value adds up to 0.11 μB per atom. Other results here may be for a state without spin."]}, "run_times": {"this_property": ["r²SCAN single point with electric field gradients, 2 runs (20 atoms, 800 eV cutoff): 67 s (175 k-points) and 2.9 min (324 k-points) on 16 vCPUs (AMD EPYC).", "r²SCAN single point (20 atoms, 175 k-points, spin-polarised): 18 min on 16 vCPUs (AMD EPYC).", "Together these used 5.8 vCPU-hours."]}}